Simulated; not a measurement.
{"formula": "AuAsOS", "space_group": "P2_1", "property": "point defect", "of": {"defect": "Au vacancy", "site": ["Au", "2a", 0.3406, 0.2102, -0.0003]}, "method": {"name": "r²SCAN supercell at one k-point, searched from several starting structures in PBEsol, corrected for its size, and set against HSE06's band edges", "program": "VASP 6.6.1, with our DFT code for the band edges and the permittivity, and pydefect 0.10.1 for the correction"}, "notes": ["Charges from +1 to −1 were calculated, in a supercell of 64 atoms whose images lie 11.3 Å apart. There, at one mean-value k-point, away from Γ, VASP relaxed nine defect structures with PBEsol, and then, with r²SCAN, the best at each charge that the defect held. A relaxation stops, often at its first step in the second functional, once it is predicted to gain under 4 meV more in the first or 8 meV in the second, and that gain is counted. One that runs out of steps may have up to 50 meV left. The size correction (after Kumagai and Oba) uses a static permittivity of 6.1 to 8.6 by axis. Of two sites it is on the one that is lowest at a charge of −1, by 0.08 eV in PBEsol. Its other charges were started only there, and on another site its levels may differ.", "The band edges are HSE06's, by our DFT code, 2.9 eV apart. Aligned by the mean electrostatic potential, HSE06's valence-band top lies 0.32 eV below r²SCAN's, and its conduction-band bottom 0.25 eV above r²SCAN's, whose gap is 2.29 eV with the supercell's settings. These values leave out spin–orbit coupling, which narrows the ground state's gap by 0.14 eV. Unless it is said below, a deep level stays put while those edges move, so its depth changes by that edge's shift.", "The remaining notes are on the crystal's structure and ground state.", "In our tests on compounds of Rh, Ir, Pd, Pt or Au with oxygen or a halogen, the gap in r²SCAN was typically 30 to 50% narrower than HSE06's, which may itself be too wide.", "With spin–orbit coupling a gap in r²SCAN is usually too narrow, so it needn't be nearer the real one than the gap without."], "caution": "Some of these results are doubtful; see the notes after them.", "values": {"stable_charges": null, "transition_levels": null, "formation_energy_with_fermi_level_at_valence_band_top_eV": null, "formation_energy_with_fermi_level_in_mid_gap_eV": null}, "structure": {"cell": {"a": 6.607, "b": 4.559, "c": 12.325, "beta": 98.16}, "sites": [["Au", "2a", 0.0544, 0, 0.1866], ["Au", "2a", 0.3406, 0.2102, -0.0003], ["As", "2a", 0.0335, 0.7502, 0.5926], ["As", "2a", 0.452, 0.3899, 0.7046], ["O", "2a", 0.0804, -0.077, 0.466], ["O", "2a", 0.2971, 0.6286, 0.6151], ["S", "2a", 0.2229, 0.2003, 0.8141], ["S", "2a", 0.3598, 0.2465, 0.1874]], "relaxed_in": "r²SCAN", "starting_structure": "a calculated one from the Open Quantum Materials Database"}, "ground_state": {"method": "r²SCAN", "program": "our DFT code", "energy_above_hull_meV_per_atom": 65, "magnetic_order": "none"}, "notes_on_the_results": {"notes": ["The defect's levels aren't settled, since at a charge of +1 the whole cell rearranged. Started from the same rearrangement, the perfect supercell gains nothing that matters in PBEsol, so the rearrangement is the defect's own, and reaches too far for this cell.", "The study goes on without counting those runs of the defect, so none of the numbers below is settled. That leaves no calculated state at a charge of +1, though one there may be stable. It may lie far lower, so any formation energy below may be far too high, and any charge beyond those that were calculated is a guess. As the Fermi level rises through the gap, the defect's charge goes from 0 to −1. (0/−1) lies 0.68 eV above the valence-band top and 2.19 eV below the conduction-band bottom: its hole traps itself on and around one S (one with 1 As and 1 Au neighbours). That comes from the closed shell's own orbital, counted from the band edge, which avoids the self-interaction that spreads such a carrier. This level moves with that edge, so HSE06's shift is no part of its depth. In our tests a carrier that spreads this far over its neighbours came out 0.2 to 0.3 eV too deep in a cell of the usual size.", "At a charge of −1, its 2 nearest S (at first 2.31 Å away) move about 0.3 Å inwards. At a charge of 0 the defect has the trapped hole. 36% of its orbital is on one S, with 33% in all on two Au and 11% on another S nearby. The first S's bond to As, of 2.21 Å, lengthens by 0.10 Å, and its bond to Au, of 2.27 Å, hardly changes. At one Au, the angle between its two bonds closes from 167° to 159°. Of the atoms that hold it, one Au and one S close from 3.98 to 2.90 Å.", "Formation energy, not settled: 0.10 eV with the Fermi level in mid-gap (0.86 eV at the valence-band top and −1.33 eV at the conduction-band bottom), under the conditions of growth that favour the defect most, with a chemical potential, counted from the element at 0 K, of −0.14 eV for Au, in equilibrium with solid AuS from our own calculations, solid Au₂AsS₂ from our own calculations and solid As₂S₃ from the Materials Project. Under the conditions that favour it least, it costs 0.05 eV more. Where the energy is below zero, the defect would form until it had moved the Fermi level. These energies put the crystal 65 meV per atom above its competing phases of other formulas, so it is taken as level with them, which narrows the chemical potentials' range or fixes them.", "At a charge of 0 the defect can capture an electron from the conduction-band bottom, which frees 2.19 eV. Its luminescence isn't settled, since its levels aren't, so these numbers are only for information. The atoms then move, by 11.8 amu^½ Å in mass-weighted distance, and give 0.47 eV to phonons, so the emission peaks at 1.73 eV. Of that relaxation, 0.07 eV is the correction for the cell's size, mostly for the ions' polarisation beyond it. The motion and its forces are only those within the cell. By the forces that set off that motion, the phonons' mean energy is 22 meV, and so the Huang–Rhys factor is 21. That makes the band 0.24 eV wide at half its height in the cold, and 0.38 eV at 300 K. The two states' parabolas cross 1.6 eV up, which is the classical barrier to capture without light. Any error in HSE06's gap passes into these energies.", "At a charge of +1 and −1 at least one starting structure didn't settle, or rearranged the whole cell, and is left out.", "These further numbers aren't settled. A state at a charge of +1 isn't counted, since the whole cell rearranged. If it is counted, then by r²SCAN's own states, at +1, 0 and −1, without the trapped one, (+1/0) lies 0.28 eV above the valence-band top.", "The remaining notes are on the crystal's structure and ground state.", "The crystal's relaxation moved far from the starting structure."], "on_the_method": {"known_error": "This sort of defect wasn't checked systematically, but donors' levels deeper than 0.1 eV were 0.4 eV from measured ones on average, and anion vacancies' 0.6 eV; formation energies were 0.5 eV off for Schottky and Frenkel pairs, nearly all in halides, and a like calculation of neutral oxygen vacancies was 0.8 eV off."}}, "run_times": {"this_property": ["Our DFT code, r²SCAN single point (16 atoms, 32 k-points): 29 s on 4 vCPUs (Intel Xeon).", "Our DFT code, HSE06 single point with band energies (16 atoms, 32 k-points, bands at 6 k-points): 2.5 min on 16 vCPUs (AMD EPYC).", "Our DFT code, r²SCAN single point with band energies (16 atoms, 70 k-points, bands at 4 k-points): 69 s on 4 vCPUs (Intel Xeon).", "Our DFT code, r²SCAN DFPT Γ-point phonons, permittivity and Born charges with their ground state (16 atoms, 40 k-points, further k-points of its own for the field's response): 53 s on 16 vCPUs (AMD EPYC).", "pydefect, finite-size charge corrections, 18 runs: 1 to 5 s each on 4 vCPUs, summing to 50 s.", "Its runs, timed or not, include those on the perfect crystal, and any on an element, but not those behind its hull of competing phases."]}}